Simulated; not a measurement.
{"formula": "HfAu2", "space_group": "I4/mmm", "property": "surface energy and work function", "of": {"face": "(0 0 1)", "termination": "Au, with Hf at 1.46 Å beneath it as cut"}, "method": {"name": "r²SCAN on a slab", "program": "dft", "known_error": "In our r²SCAN tests, work functions were 0.2 eV too low on average and up to 0.7 (37 faces of 16 crystals), and five elements' mean surface energies within 21% of measurement; compounds' are untested."}, "notes": ["The surface stress is rough: in our test on one face of a metal, it went from 0.8 to 1.9 N/m with the mesh and the thickness.", "The cut breaks 31.7 Au–Au (2.90 Å) and 15.8 Hf–Au (2.90 Å) bonds per nm², for the two new faces together.", "The slab is bare and stoichiometric. A learned potential (PET-OMat) chose its cut and starting positions, from which r²SCAN relaxed it. A reconstruction may have been missed, and no other thickness was tried.", "The values leave out spin–orbit coupling."], "caution": "Some of these results are doubtful; see the notes after them.", "values": {"surface_energy_J_per_m2": 1.68, "work_function_eV": 5.28, "tensile_surface_stress_averaged_over_directions_N_per_m": 3.3, "outer_atoms_move_out_from_slab_middle_A": {"Au": -0.03}}, "structure": {"cell": {"a": 3.553, "c": 8.723}, "sites": [["Hf", "2a", 0, 0, 0], ["Au", "4e", 0, 0, 0.3325]], "relaxed_in": "r²SCAN", "starting_structure": "a calculated one from the Materials Project", "slab": {"atoms": 12, "thickness_A": 17.4, "surface_cell": {"a": 3.55, "b": 3.55, "gamma": 90.0}}}, "ground_state": {"method": "r²SCAN", "program": "dft", "energy_above_hull_meV_per_atom": 0, "magnetic_order": "ferromagnetic", "kind_of_order_is_decided_in_this_method": false}, "notes_on_the_results": {"notes": ["The slab loses the crystal's weak moments, of up to 0.09 μB, so its energy is counted from the crystal without them. A run can lose moments even where they would lower its energy, so a slab with moments may be lower.", "The remaining notes are on the crystal's structure and ground state.", "The magnetic order is undecided, since the lowest states are too close to rank with confidence. DFT often gives a metal weak moments that the real one lacks, so this one's may not be real."]}, "run_times": {"this_property": ["The learned potential PET-OMat, first guess at the structure, which DFT may not use (3 atoms): 9 s on 4 vCPUs (AMD EPYC).", "The learned potential PET-OMat, screening and relaxations of candidate slabs, 3 runs (at most 96 atoms): from 18 s (1 face) to 54 s (12 faces) on 16 vCPUs (AMD EPYC), summing to 96 s.", "r²SCAN relaxation in a fixed cell, 6 runs (spin-polarised, cell with vacuum): from 23 s (12 atoms, 121 k-points, 4 steps) to 56 s (12 atoms, 121 k-points, 5 steps) on 16 vCPUs (AMD EPYC), summing to 3.9 min.", "r²SCAN single point, 2 runs (cell with vacuum): 19 s (15 atoms, 121 k-points) and 19 s (12 atoms, 256 k-points) on 16 vCPUs (AMD EPYC).", "r²SCAN single point, 7 runs: from 29 s (3 atoms, 3,146 k-points) to 90 s (3 atoms, 5,120 k-points, spin-polarised) on 4 vCPUs (AMD EPYC), summing to 5.7 min.", "Together these used 2.0 vCPU-hours.", "These runs were for 3 cuts of its faces together."]}}